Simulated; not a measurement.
{"formula": "K3AlTe3", "space_group": "P2_1/c", "property": "electric field gradients and quadrupole couplings", "method": {"name": "r²SCAN+rVV10", "program": "dft", "known_error": "In our tests on 74 crystals, 83 quadrupole couplings of various elements lay typically 10% from the measured ones, and within 25% four times in five, though small ones can be far off."}, "notes": ["The gradients are for atoms at rest. Vzz is the tensor's principal value of largest size. A coupling is the size of eQVzz/h, for the isotope's tabulated quadrupole moment Q (Stone, IAEA, INDC(NDS)-0833, 2021). A site's number counts its element's sites in the structure's order.", "Spin–orbit coupling is left out, which can move the gradients at and beside Te. In our tests it moved some heavy elements' by next to nothing, and Bi's in Bi₂Se₃ by over half.", "The remaining notes are on the crystal's structure and ground state.", "The gap in r²SCAN+rVV10 is typically 20 to 30% too narrow, by our tests."], "caution": "Some of these results are doubtful; see the notes after them.", "values": {"sites": {"K1": {"Vzz_1e21_V_per_m2": -1.17, "asymmetry": 0.64, "isotope": "39K", "quadrupole_coupling_size_MHz": 1.7, "highest_NQR_line_MHz": 0.908}, "K2": {"Vzz_1e21_V_per_m2": 2.06, "asymmetry": 0.44, "isotope": "39K", "quadrupole_coupling_size_MHz": 3.01, "highest_NQR_line_MHz": 1.55}, "K3": {"Vzz_1e21_V_per_m2": -0.56, "asymmetry": 0.9, "isotope": "39K", "quadrupole_coupling_size_MHz": 0.821, "highest_NQR_line_MHz": 0.462}, "Al": {"Vzz_1e21_V_per_m2": 1.27, "asymmetry": 0.68, "Vzz_axis": "at 83° to its shortest bond (to Te)", "isotope": "27Al", "quadrupole_coupling_size_MHz": 4.49, "highest_NQR_line_MHz": 1.25}, "Te1": {"Vzz_1e21_V_per_m2": 26.0, "asymmetry": 0.36}, "Te2": {"Vzz_1e21_V_per_m2": -23.6, "asymmetry": 0.53}, "Te3": {"Vzz_1e21_V_per_m2": 27.1, "asymmetry": 0.14}}}, "structure": {"cell": {"a": 8.586, "b": 13.561, "c": 11.178, "beta": 127.41}, "sites": [["K", "4e", 0.1342, 0.1161, 0.4762], ["K", "4e", 0.1623, 0.0937, 0.8965], ["K", "4e", 0.3761, 0.6855, 0.5849], ["Al", "4e", 0.4357, 0.0639, 0.3369], ["Te", "4e", 0.1416, 0.1857, 0.1838], ["Te", "4e", 0.3366, 0.6133, 0.87], ["Te", "4e", 0.3661, 0.5574, 0.2677]], "relaxed_in": "r²SCAN+rVV10", "starting_structure": "a calculated one from the Materials Project"}, "ground_state": {"method": "r²SCAN+rVV10", "program": "dft", "energy_above_hull_meV_per_atom": 0, "magnetic_order": "none"}, "notes_on_the_results": {"notes": ["By Löwdin's projections, Al's p orbital along the axis of Vzz holds 0.63 electrons, and the two across it 0.65 each on average. These counts move charge from anions to cations, so they compare only between sites with like neighbours, and to about 0.03 electron. In our tests an imbalance of under 0.2 electron followed the gradient poorly.", "Where the asymmetry is near 1, Vzz's sign and axis say little."]}, "run_times": {"this_property": ["r²SCAN+rVV10 single point with electric field gradients (28 atoms, 48 k-points): 33 s on 16 vCPUs (AMD EPYC).", "r²SCAN+rVV10 single point (28 atoms, 48 k-points): 47 s on 16 vCPUs (AMD EPYC).", "Together these used 21 vCPU-minutes."]}}